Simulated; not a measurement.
{"formula": "CaPd2In7", "space_group": "I4/mmm", "property": "optical response and colour of a metal", "method": {"name": "r²SCAN", "program": "dft", "known_error": "In our tests on 21 metals, its reflectance near 633 nm missed the measured one by 4 percentage points in the median, but by 19 to 28 in copper, TiN and AuAl₂, and in an earlier test by 38 in VN."}, "notes": ["The spectrum is that of independent particles, without local fields or spin–orbit coupling. The free electrons' damping isn't calculated, but taken as 0.1 eV. The transitions between bands are smeared by 0.1 eV, and their lifetimes, which would smooth peaks and dips, are left out.", "A reflectance is a flat surface's at normal incidence, and the colour is that of its mirror reflection in daylight. They and ε are means over polarisations. The film is free-standing and has that mean ε, and the sunlight is AM1.5G. The sphere is far smaller than the wavelength, and a value for a range is a mean over photon energy. The dip is the lowest clear local minimum from 390 to 750 nm, and its place is only rough.", "The lowest plasmon is taken as the first energy at which ε₁ rises through zero with an ε₂ under 2, or under 5 if that zero is sharp. The strongest peak of energy loss can lie far higher. Over 8 eV ε₁ often grazes zero, so the plasmon can be many eV wide, and another zero could have counted. Its energy hasn't been tested against measurement."], "values": {"unscreened_plasma_energy_of_free_electrons_eV": 5.69, "least_unscreened_plasma_energy_over_polarisations_eV": 5.07, "polarisation_of_plasmon_and_onset": "across c", "lowest_plasmon_eV": 11.58, "interband_onset_eV": null, "reflectance_percent": {"450 nm": 70, "550 nm": 74, "633 nm": 71, "650 nm": 72}, "permittivity_at_633_nm": {"ε1": -15, "ε2": 22}, "dip_in_reflectance": {"wavelength_nm": 620, "reflectance_percent": 70}, "interband_ε2": {"0.5 eV": 74, "0.75 eV": 54, "1 eV": 46, "1.25 eV": 36, "1.5 eV": 36, "2 eV": 22, "3 eV": 8.7, "5 eV": 4.8}, "plasmonic_quality_−ε1/ε2_at_633_nm": 0.69, "colour_CIELAB": {"L*": 88, "a*": -3, "b*": 2, "C*": 4}, "sunlight_absorbed_by_an_opaque_piece_percent": 26, "daylight_through_a_10_nm_film_percent": 19, "width_of_hyperbolic_range_eV": 0.0, "absorption_of_a_small_sphere_in_water_um2_per_um3": {"400 to 700 nm": 14, "700 to 1350 nm": 3.2}, "mean_interband_ε2_from_800_to_2500_nm": 46}, "structure": {"cell": {"a": 4.623, "c": 21.679}, "sites": [["Ca", "2a", 0, 0, 0], ["Pd", "4e", 0, 0, 0.1743], ["In", "2b", 0, 0, 0.5], ["In", "4d", 0, 0.5, 0.25], ["In", "8g", 0, 0.5, 0.1063]], "relaxed_in": "r²SCAN", "starting_structure": "a calculated one, made by putting other elements into a structure from the Materials Project or the Crystallography Open Database and relaxing it with the learned potential PET-OMat"}, "ground_state": {"method": "r²SCAN", "program": "dft", "energy_above_hull_meV_per_atom": 15, "magnetic_order": "none"}, "notes_on_the_results": {"notes": ["The free electrons' plasma energy is 5.69 eV (6.0 across c and 5.1 along c). The plasmon is given for light polarised across c, where the crystal conducts best. With the transitions between bands, the lowest plasmon lies at 11.58 eV, where that polarisation's ε₁ rises through zero and ε₂, with the free electrons' part, is 0.59.", "For light polarised across c, the ε₂ of the transitions between bands is already over 1 at 0.3 eV, the lowest energy that is looked at, so no onset is given. A clear window, in which it stays under 1 just above the plasmon, is looked for only where the plasmon lies under 5 eV.", "The absorption of a small sphere of it in water has no strong, clear peak between 0.5 and 5 eV, but rises to 107 μm² per μm³ by 5 eV. The sphere's plasmon needs ε₁ near −3.5 and a small ε₂."]}, "run_times": {"this_property": ["r²SCAN single point with independent-particle optics (10 atoms, 256 k-points, 128-point k-mesh for the optics, 152 bands, k·p interpolation between the k-points): 1.9 min on 4 vCPUs (AMD EPYC)."]}}